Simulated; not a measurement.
{"formula": "Ni2TiGa", "space_group": "Fm-3m", "property": "relaxed structure and ground state", "method": {"name": "B3LYP", "program": "dft", "in_general": "The crystal is relaxed with density functional theory in a plane-wave PAW code, using B3LYP, a hybrid functional that was fitted to molecules, with a fifth of exact exchange, with spin. DFT starts from a learned potential's guess (PET-MAD or PET-OMat) where that lies near the starting structure, and from the starting structure too where the guess goes far. A few collinear magnetic orders are tried wherever a moment survives, and the relaxation keeps the starting symmetry unless such an order lowers it. All this is at 0 K, for perfectly ordered crystals, without zero-point energy, spin–orbit coupling, a Hubbard U or long-range dispersion forces. Here r²SCAN relaxes each crystal first and searches its magnetic orders. B3LYP then relaxes it again on a coarser k-mesh, and its energy is corrected to the usual mesh by the change that r²SCAN shows between the two. In HSE06, where we tested it, that leaves an error of about 2 meV per atom in an insulator, and up to 20 in a metal. Where both functionals give a crystal no moments and a gap of over 0.15 eV, and r²SCAN shows that the coarser mesh displaces its structure, that is corrected in the same way.", "caveats": ["Elemental Ni's magnetic order and energy are in doubt, since its d orbitals have several states. In our tests in HSE06, a ferromagnet of lower symmetry lay 0.05 eV per atom below the cubic one that was compared."]}, "notes": ["B3LYP began from r²SCAN's result, and ran on a coarser k-mesh. Its energy is corrected to the usual mesh by the change that r²SCAN shows between the two, which in a metal leaves it uncertain by 5 to 20 meV per atom.", "Elemental Ni's magnetic order and energy are in doubt, since its d orbitals have several states. In our tests in HSE06, a ferromagnet of lower symmetry lay 0.05 eV per atom below the cubic one that was compared."], "structure": {"cell": {"a": 5.904}, "sites": [["Ni", "8c", 0.25, 0.25, 0.25], ["Ti", "4a", 0, 0, 0], ["Ga", "4b", 0.5, 0.5, 0.5]], "relaxed_in": "B3LYP", "starting_structure": "a measured one from the Crystallography Open Database", "before_relaxation": {"space_group": "Fm-3m", "cell": {"a": 5.88}, "sites": [["Ni", "8c", 0.25, 0.25, 0.25], ["Ti", "4a", 0, 0, 0], ["Ga", "4b", 0.5, 0.5, 0.5]]}}, "values": {"volume_Å3_per_atom": 12.87, "density_g_per_cm3": 7.58, "band_gap_eV": 0.0, "magnetic_order": "ferromagnetic", "net_spin_moment_μB_per_formula_unit": 0.69, "largest_atomic_spin_moment_μB": 0.21}, "measured": ["Measured at an unlisted temperature: a = 5.880 Å (Dopovidi Akademii Nauk Ukrains'koi RSR, page 1329, 1962; COD 1522461). The relaxed volume is 1.2% larger."], "notes_on_the_results": {"notes": ["Relaxed Ni₂TiGa: space group Fm-3m, 4 atoms in the primitive cell, 12.87 Å³ per atom, 7.58 g/cm³", "Neighbours: Ni has 4 Ti at 2.56 Å, 4 Ga at 2.56 Å and 6 Ni at 2.95 Å. Ti has 8 Ni at 2.56 Å and 6 Ga at 2.95 Å. Ga has 8 Ni at 2.56 Å and 6 Ti at 2.95 Å.", "Formation energy: −0.533 eV per atom, from ferromagnetic fcc Ni (space group Fm-3m), hcp Ti (space group P6_3/mmc) and α-Ga (space group Cmce).", "Magnetism: ferromagnetic, with a net moment of 0.69 μB per formula unit (μ₀M = 0.155 T). The moments within atomic spheres, whose radii are about 0.4 of each atom's shortest bond and so grow with it, are Ni 0.20, Ti 0.21 μB. r²SCAN gives smaller moments or none. These came from a start with parallel high spins in B3LYP, which ended 4 meV per atom below its run from r²SCAN's state, before any atom moved. Opposed spins of that size weren't tried, so they may lie lower.", "r²SCAN had relaxed the crystal to 12.40 Å³ per atom.", "Band gap (B3LYP): none, so it is a metal."]}, "run_times": {"this_calculation": ["r²SCAN single point, 22 runs: from 3 s (4 atoms, 9×9×9 k-mesh, light settings) to 14 s (8 atoms, 432 k-points, spin-polarised, light settings) on 4 vCPUs, summing to 2.7 min.", "r²SCAN relaxation, 2 runs (4 atoms, 4 steps): 4 s (9×9×9 k-mesh) and 10 s (16×16×16 k-mesh) on 4 vCPUs (AMD EPYC).", "B3LYP single point, 3 runs (4 atoms, 432 k-points): from 17 s to 2.1 min (spin-polarised) on 16 vCPUs, summing to 3.5 min.", "B3LYP relaxation, 2 runs (4 atoms, 432 k-points, 6 steps): 73 s and 5.0 min (spin-polarised) on 16 vCPUs.", "Together these used 2.8 vCPU-hours."]}}